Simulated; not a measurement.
{"title": "Infrared bands before and after a step. First ligand exchange, on dried amorphous SiO₂, with strained, exposed Si and 1.4 free OH per nm²: SiMe₃(NMe₂) binds at O–H and loses NMe₂ as HNMe₂", "sort": "first ligand exchange", "process": "Steps of this sort occur in an inhibitor's adsorption for area-selective deposition. These molecules and this surface are one of many combinations that were calculated for comparison, and need not be a working process.", "equation": "O–H* + SiMe₃(NMe₂) → O–SiMe₃* + HNMe₂", "notation": "A star marks what is bound to the surface. Me is methyl and NMe₂ is dimethylamido.", "surface": "dried amorphous SiO₂, with strained, exposed Si and 1.4 free OH per nm²", "molecules": ["SiMe₃(NMe₂), (dimethylamino)trimethylsilane (DMATMS)", "HNMe₂, dimethylamine"], "series": [{"series": "on several surfaces: SiMe₃(NMe₂) binds at X–H and loses NMe₂ as HNMe₂", "what_changes": "the surface", "here": "dried amorphous SiO₂, with strained, exposed Si and 1.4 free OH per nm²"}], "method": {"structures": "The slab was cut from a glass that the learned potential PET-MAD-S 1.6 quenched from the melt, and that r²SCAN+rVV10 relaxed to zero stress. Its lower part is held, and the cut bonds there are capped with H or OH. That potential chose which silanols to condense, and annealed the top, and r²SCAN+rVV10 then chose among several forms. This is one patch of 1.5 nm² of one glass, whose sites differ from each other and from other patches'. It has strained small rings, and hollows about 5 Å deep. Its two silanols are a vicinal pair, with no hydrogen bond. One top Si is strongly flattened, and may be unusually reactive. A learned potential (or in a few steps a rule) proposed the step's product, and r²SCAN+rVV10 in our DFT code relaxed it and the surface before the step. Lower forms may exist. The periodic cell is 12.05 by 12.04 Å at 91°, with about 10 Å of vacuum along z. For this record each method relaxed all but the 34 held atoms again, in that same cell, by our quasi-Newton optimiser on VASP's forces, to 0.015 eV/Å unless a doubt says otherwise.", "dft": "Plane-wave PAW DFT in VASP 6.6.1, with a cutoff of 520 eV, the Γ point alone, Gaussian smearing of 0.01 eV, a dipole correction, and no spin unless a note says so. A value is r²SCAN+rVV10's unless it names another method.", "vibrations": "Each method's force constants are from central differences of its forces, at ±0.03 Å, or ±0.015 Å for an H on C, N, O, F or another H. Only the atoms whose positions are listed move: the added and the reacting groups, some other groups whose bond to H the step stretches, shortens or turns, and some of the atoms that hold them. The others are held in place, and atoms that a translation of the slab relates share their constants.", "bands": "A band gathers nearby modes with one assignment, and gives their summed intensity and their mean wavenumber, weighted by the intensities of r²SCAN+rVV10's modes. Another method's modes, and those with every moving H replaced by D, are matched by overlap, and left out where that is poor. Modes under 300 cm⁻¹ aren't given, nor the slab's own, nor most that are dark because like groups move out of phase. A band's coupling is the kinetic energy that the held neighbours would have as free masses, as a share of its own. It's stated from 4%, where the band is less sure, and the band is left out from 8%, or from 30% for a ligand's own motion. Some that are given still lie among the slab's own phonons, and would mix with them.", "assignments": "Our code makes the assignments, by each bond's share of the potential energy and the bends' kinetic energies. Shares are rough for bends, and for bonds in a ring or a bridge, so a name with a share under half is unsure too. “On” lists a group's bonded neighbours, and a dash says nothing of a bond's order. Symmetric and antisymmetric compare a bridge's bonds to like atoms, and otherwise the like bonds of the atom that is named first. A skeletal bend changes the directions of the named atom's bonds to heavy atoms. Its share is scaled down above 1100 cm⁻¹, where such motion is mostly recoil. A force constant is the Cartesian one between the bond's two atoms, along the bond, and not a valence one.", "intensities": "An intensity is the usual double-harmonic one, per mole of cells, for only the named directions of the field. The normal one is from the slope of the whole cell's dipole, so it includes the slab's screening, and is that for a field in the vacuum. That slope is found from the forces in fields of ±0.1 V/Å in PBEsol, and otherwise from the displacements. The in-plane one sums both directions, from PBEsol's Born charges by perturbation theory, with no dipole correction. These are rough on so few k-points, and what their sum misses zero by is taken off the slab's own heavy atoms. No in-plane one is given for a structure with spin, a gap under 0.5 eV or Born charges that failed our checks, where a band that looks weak may be strong for a field along the surface.", "anharmonicity": "“With anharmonicity” is an estimate for stretches of H, which takes each bond as a Morse oscillator whose exponent is from DFT's forces at ±0.06 Å, with one exponent for all of a carbon's H. It's rough for hydrogen-bonded groups."}, "known_errors": ["Against 27 measured bands of groups on oxides and nitrides, mostly as powders or films, r²SCAN+rVV10's wavenumbers (with anharmonicity for stretches of H, and otherwise harmonic) are a median 1.5% off, or 27 cm⁻¹, with 11 too high. 25 are within 6%, and the worst is 9% off. Of 24 differences of 20 cm⁻¹ or more between like bands, 19 have the right sign, and their median error is 60%. 2 more measured bands couldn't be matched with a calculated one. 1 hadn't finished, and couldn't turn the verdict. That missed our marks, which were a median of 2.5%, nine in ten within 6%, four signs in five, and differences to 50%.", "Intensities weren't checked on surfaces. In 21 measured bands of 8 small gases, r²SCAN+rVV10's are a median 18% off, and lie between 0.7 and 1.6 times the measured ones, which are themselves unsure by 10 to 20%.", "On 10 structures, letting one more shell of atoms move moved the bands above 1200 cm⁻¹ by a median of under 0.1% (at most 0.9%), and moved or split the lower ones by a median 0.7% (at most 7.4%). The former's intensities of over 10 km/mol changed by a median of under 1% (at most 87%).", "On 10 structures, a cutoff of 800 eV with finer grids (or on a metal a finer k-mesh and semicore shells) moved the bands above 1200 cm⁻¹ by a median 0.4% (at most 0.9%), and moved or split the lower ones by a median 0.2% (at most 2.1%). The former's intensities of over 10 km/mol changed by a median 3% (at most 25%).", "Wavenumbers are unscaled, and are for this one structure at rest, with its periodic images moving in phase. Overtones, Fermi resonances, line widths, temperature, other conformers and sites, and coupling to groups that are held are all left out."], "before_the_step": {"moving_atoms": "SiHO", "modes_given": "3 of 9", "bands": [{"assignment": "O–H stretch of OH on Si", "at": "O94", "modes": 1, "harmonic_per_cm": {"r²SCAN+rVV10": 3845, "rev-vdW-DF2": 3715, "PBEsol": 3744}, "with_anharmonicity_per_cm": 3660, "harmonic_with_D_per_cm": 2800, "bond_Å": {"r²SCAN+rVV10": 0.96, "rev-vdW-DF2": 0.97, "PBEsol": 0.97}, "force_constant_eV_per_Å2": 50.7}, {"assignment": "Si–O stretch of OH on Si", "at": "O94", "share_percent": 80, "mixed_with": "motion of the slab's own bonds (16%)", "modes": 1, "harmonic_per_cm": {"r²SCAN+rVV10": 955, "rev-vdW-DF2": 926, "PBEsol": 937}, "harmonic_with_D_per_cm": 933, "bond_Å": {"r²SCAN+rVV10": 1.622, "rev-vdW-DF2": 1.635, "PBEsol": 1.63}, "force_constant_eV_per_Å2": 28.1}, {"assignment": "bend of OH on Si", "at": "O94", "share_percent": 70, "modes": 1, "harmonic_per_cm": {"r²SCAN+rVV10": 854, "rev-vdW-DF2": 835, "PBEsol": 832}}], "strongest_left_out_for_their_coupling": ["torsion of OH on Si"], "agreement": "rev-vdW-DF2's wavenumbers lie a mean 2.9% below r²SCAN+rVV10's, and it agrees on the order of 1 of 1 pair of bands 20 to 200 cm⁻¹ apart. PBEsol's wavenumbers lie a mean 2.4% below r²SCAN+rVV10's, and it agrees on the order of 1 of 1 pair of bands 20 to 200 cm⁻¹ apart.", "positions_Å": "Si79 11.40 6.35 13.70; O94 12.15 5.25 14.63; H95 11.72 4.40 14.76"}, "after_the_step": {"moving_atoms": "Si₂C₃H₉O", "modes_given": "28 of 45", "bands": [{"assignment": "antisymmetric C–H stretch of CH₃ on Si", "at": "C97 C101 C105", "modes": 6, "harmonic_per_cm": {"r²SCAN+rVV10": 3101, "rev-vdW-DF2": 3014}, "range_per_cm": [3089, 3112], "with_anharmonicity_per_cm": 2974, "harmonic_with_D_per_cm": 2293, "normal_intensity_km_per_mol": {"r²SCAN+rVV10": 9.1, "rev-vdW-DF2": 7.7}, "bond_Å": {"r²SCAN+rVV10": 1.094, "rev-vdW-DF2": 1.103}, "force_constant_eV_per_Å2": 30.0}, {"assignment": "symmetric C–H stretch of CH₃ on Si", "at": "C97 C101 C105", "modes": 3, "harmonic_per_cm": {"r²SCAN+rVV10": 3014, "rev-vdW-DF2": 2936}, "range_per_cm": [3006, 3017], "with_anharmonicity_per_cm": 2890, "harmonic_with_D_per_cm": 2166, "normal_intensity_km_per_mol": {"r²SCAN+rVV10": 5.9, "rev-vdW-DF2": 5.3}, "bond_Å": {"r²SCAN+rVV10": 1.094, "rev-vdW-DF2": 1.103}, "force_constant_eV_per_Å2": 30.0}, {"assignment": "antisymmetric deformation of CH₃ on Si", "at": "C97 C101 C105", "modes": 6, "harmonic_per_cm": {"r²SCAN+rVV10": 1448, "rev-vdW-DF2": 1408}, "range_per_cm": [1433, 1460], "harmonic_with_D_per_cm": 1045, "normal_intensity_km_per_mol": {"r²SCAN+rVV10": 5.6, "rev-vdW-DF2": 5.1}}, {"assignment": "umbrella of CH₃ on Si", "at": "C97 C101 C105", "modes": 3, "harmonic_per_cm": {"r²SCAN+rVV10": 1268, "rev-vdW-DF2": 1240}, "range_per_cm": [1262, 1275], "harmonic_with_D_per_cm": 1008, "normal_intensity_km_per_mol": {"r²SCAN+rVV10": 33, "rev-vdW-DF2": 27}}, {"assignment": "antisymmetric Si–O stretch of O on two Si", "at": "O94", "modes": 1, "harmonic_per_cm": {"r²SCAN+rVV10": 1140, "rev-vdW-DF2": 1104}, "harmonic_with_D_per_cm": 1141, "bond_Å": {"r²SCAN+rVV10": 1.616, "rev-vdW-DF2": 1.628}, "force_constant_eV_per_Å2": 26.7}, {"assignment": "rock of CH₃ on Si", "at": "C97 C101 C105", "share_percent": 78, "modes": 3, "harmonic_per_cm": {"r²SCAN+rVV10": 872, "rev-vdW-DF2": 848}, "range_per_cm": [862, 879], "harmonic_with_D_per_cm": 760}, {"assignment": "rock of CH₃ on Si", "at": "C97 C101 C105", "share_percent": 64, "mixed_with": "antisymmetric Si–C stretch of CH₃ on Si (26%)", "modes": 2, "harmonic_per_cm": {"r²SCAN+rVV10": 768, "rev-vdW-DF2": 748}, "harmonic_with_D_per_cm": 626}, {"assignment": "antisymmetric Si–C stretch of CH₃ on Si", "at": "C97 C101 C105", "share_percent": 53, "mixed_with": "rock of CH₃ on Si (42%)", "modes": 2, "harmonic_per_cm": {"r²SCAN+rVV10": 697, "rev-vdW-DF2": 676}, "range_per_cm": [694, 703], "harmonic_with_D_per_cm": 562, "normal_intensity_km_per_mol": {"r²SCAN+rVV10": 1.3, "rev-vdW-DF2": 1.1}, "bond_Å": {"r²SCAN+rVV10": 1.859, "rev-vdW-DF2": 1.87}, "force_constant_eV_per_Å2": 15.4}, {"assignment": "rock of CH₃ on Si", "at": "C97 C101 C105", "modes": 1, "harmonic_per_cm": {"r²SCAN+rVV10": 685, "rev-vdW-DF2": 662}, "harmonic_with_D_per_cm": 514, "normal_intensity_km_per_mol": {"r²SCAN+rVV10": 0.7, "rev-vdW-DF2": 0.5}}, {"assignment": "symmetric Si–C stretch of CH₃ on Si", "at": "C97 C101 C105", "share_percent": 49, "mixed_with": "motion of the slab's own bonds (26%); symmetric Si–O stretch of O on two Si (21%)", "coupling_percent": 17, "modes": 1, "harmonic_per_cm": {"r²SCAN+rVV10": 586, "rev-vdW-DF2": 564}, "harmonic_with_D_per_cm": 539, "normal_intensity_km_per_mol": {"r²SCAN+rVV10": 0.0, "rev-vdW-DF2": 0.0}, "bond_Å": {"r²SCAN+rVV10": 1.859, "rev-vdW-DF2": 1.87}, "force_constant_eV_per_Å2": 15.4}], "strongest_left_out_for_their_coupling": ["symmetric Si–O stretch of O on two Si", "skeletal bend at Si on three C and O"], "agreement": "rev-vdW-DF2's wavenumbers lie a mean 2.9% below r²SCAN+rVV10's, and it agrees on the order of 11 of 11 pairs of bands 20 to 200 cm⁻¹ apart."}, "difference_spectrum": {"about": "r²SCAN+rVV10's harmonic spectrum of the moving groups alone, after the step less before, for a field along the normal, with Gaussian lines 20 cm⁻¹ wide at half height. These are its largest peaks above 1020 cm⁻¹ that come from the bands given, each as the km/mol of one line of the same height. A band that only shifts makes a loss beside a gain, though one of the two can be too low or too weak to be listed. Gases aren't included. Nor are any groups that were held, whose intensities can change by as much or more, as an adsorbate screens or turns them.", "peaks": [{"per_cm": 3845, "mostly": "O–H stretch of OH on Si"}, {"per_cm": 3101, "gain": 7.2, "mostly": "antisymmetric C–H stretch of CH₃ on Si"}, {"per_cm": 3014, "gain": 5.8, "mostly": "symmetric C–H stretch of CH₃ on Si"}, {"per_cm": 1447, "gain": 4.3, "mostly": "antisymmetric deformation of CH₃ on Si"}, {"per_cm": 1267, "gain": 24, "mostly": "umbrella of CH₃ on Si"}, {"per_cm": 1140, "mostly": "antisymmetric Si–O stretch of O on two Si"}]}, "notes": ["PBEsol gives no values after the step. It relaxed to another structure than r²SCAN+rVV10's, in which O50–Si71 formed."], "run_times": ["r²SCAN+rVV10 relaxation in VASP, after a rough warm-up in PBEsol, 2 runs (95 to 107 atoms): 393 to 903 s each on 32 vCPUs (AMD EPYC, Intel Xeon).", "r²SCAN+rVV10 force constants and dipole derivatives by finite differences in VASP, after a rough warm-up in PBEsol, 6 runs (95 to 107 atoms): 826 to 5,489 s each on 32 vCPUs (AMD EPYC, Intel Xeon).", "rev-vdW-DF2 relaxation in VASP, after a rough warm-up in PBEsol, 2 runs (95 to 107 atoms): 769 to 1,648 s each on 16 vCPUs (AMD EPYC, Intel Xeon).", "rev-vdW-DF2 force constants and dipole derivatives by finite differences in VASP, after a rough warm-up in PBEsol, 4 runs (95 to 107 atoms): 873 to 7,812 s each on 16 vCPUs (AMD EPYC).", "PBEsol relaxation in VASP, after a rough warm-up in PBEsol, 2 runs (95 to 107 atoms): 2,096 to 2,181 s each on 16 vCPUs (AMD EPYC).", "PBEsol force constants and dipole derivatives by finite differences in VASP, after a rough warm-up in PBEsol, 4 runs (95 to 107 atoms): 518 to 2,163 s each on 16 vCPUs (AMD EPYC, Intel Xeon).", "PBEsol Born charges by perturbation theory in VASP, after a rough warm-up in PBEsol, 2 runs (95 to 107 atoms): 1,517 to 1,693 s each on 16 vCPUs (AMD EPYC).", "PBEsol forces in two fields along the normal in VASP, after a rough warm-up in PBEsol, 2 runs (95 to 107 atoms): 281 to 322 s each on 16 vCPUs (AMD EPYC)."]}